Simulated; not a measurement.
{"material": "amorphous Si₁₉Ge₁₀Se₅₄Te₁₇", "family": "infrared chalcogenide glasses", "design": {"base": "Se", "second": "Te", "second_percent": 17, "third": "Si", "third_percent": 19, "fourth": "Ge", "fourth_percent": 10}, "nominal_atomic_percent": {"Ge": 10.0, "Se": 54.0, "Si": 19.0, "Te": 17.0}, "method": "A learned potential (a NEP) cooled 6 melts of about 100 atoms (starting temperature 1200 K) at 0.7 K/ps, under 0.3 GPa, and another, PET-MAD, annealed them. r²SCAN+rVV10 then relaxed each glass's atoms and volume at 0 K. The melts were cooled under a load, which was chosen to bring six trial glasses near their measured densities. So fast a quench leaves more disorder than a real glass has, and the composition may really crystallise or unmix. VASP then calculated the cells in r²SCAN+rVV10 at one k-point, without spin. A cell counts as relaxed if no force is over 0.15 eV/Å. A learned potential proposes how the ions follow a strain or a field, and directions in which it slides are pinned. That can leave one cell's modulus a fifth too high. The moduli are Voigt's averages, an upper bound. Neighbours are counted within 0.4 Å of the sum of their covalent radii but not across four-membered rings, and their means are over the atoms. The mean bond length averages each kind of bond's median. The formation energy is from the elements' crystals and molecules, whose runs had their own cutoff and k-meshes, with no correction. The electrons' responses are plain r²SCAN's. The spectrum is of independent electrons on a finer mesh, with the empty bands raised by HSE06's shift. Tauc's line is fitted where α is 100,000 to 400,000 per cm. The index is at 1550 nm, from that spectrum alone. The index leaves out the defects' absorption, below the Tauc gap or under 0.25 eV in r²SCAN. A nearly gapless cell's index can be a fifth from the others'.", "check_against_measurements": {"summary": "Against measurements on chalcogenide films and glasses, this method's mean error, and its root-mean-square error in a change, were: density 3% low and 4% (32 cases, and 1 with no value); Young's modulus 14% low and 20% (32 cases); index 7% high and 11% (18 cases); dielectric constant κ 4% high and 24% (8 cases, and 2 with no value); Tauc gap 22% low and 29% (27 cases). Over amorphous materials of all sorts, they were 1% high and 2% for 50 bond lengths, and 1% high and 13% for 53 coordination numbers. Between like materials the Tauc gap did no better than predicting no change. There were too few cases to judge dielectric constant κ. No formation energy or thermal conductivity was compared.", "properties": {"density": {"bar": "met", "least_change_taken_as_resolved": "10%"}, "Young's modulus": {"bar": "missed, with an error in a change of 20%, against a bar of 13% and 44% for predicting no change", "least_change_taken_as_resolved": "22%"}, "refractive index": {"bar": "missed, with an error in a change of 11%, against a bar of 3.5% and 22% for predicting no change", "least_change_taken_as_resolved": "13%"}, "mean bond length": {"bar": "missed, with an error in a change of 2.7% among films, against a bar of 2% and 22% for predicting no change", "least_change_taken_as_resolved": "4%"}, "mean coordination number": {"bar": "missed, with an error in a change of 13% (15% among films), against a bar of 10% and 69% for predicting no change", "least_change_taken_as_resolved": "17%"}}, "failed": {"Tauc gap, between like materials": "an error in a change of 29%, against a bar of 9% and 24% for predicting no change"}}, "remarks": ["Tauc's line is fitted to the cells' mean r²SCAN spectrum of independent electrons, raised by that much, where α is 100,000 to 400,000 cm⁻¹."], "density_g_per_cm3": {"mean": 3.913, "standard_error": 0.055, "cells": 6}, "youngs_modulus_gpa": {"mean": 13.017, "standard_error": 1.035, "cells": 5}, "refractive_index": {"mean": 2.477, "standard_error": 0.034, "cells": 4}, "static_dielectric_constant": {"mean": 8.292, "standard_error": 0.452, "cells": 3}, "tauc_gap_ev": {"mean": 1.307, "standard_error": 0.047, "cells": 4}, "mean_coordination": {"mean": 2.577, "standard_error": 0.006, "cells": 6}, "mean_bond_length_angstrom": {"mean": 2.383, "standard_error": 0.001, "cells": 6}, "formation_energy_ev_per_atom": {"mean": -0.257, "standard_error": 0.003, "cells": 6}, "reuss_lower_bound_on_youngs_modulus_gpa": 11.05, "neighbours": {"Ge": {"Se": {"number": 3.0, "median_distance_angstrom": 2.385}, "Te": {"number": 0.867, "median_distance_angstrom": 2.614}}, "Se": {"Ge": {"number": 0.556, "median_distance_angstrom": 2.385}, "Si": {"number": 1.336, "median_distance_angstrom": 2.289}, "Te": {"number": 0.102, "median_distance_angstrom": 2.579}}, "Si": {"Se": {"number": 3.798, "median_distance_angstrom": 2.289}, "Te": {"number": 0.175, "median_distance_angstrom": 2.526}}, "Te": {"Ge": {"number": 0.51, "median_distance_angstrom": 2.614}, "Se": {"number": 0.324, "median_distance_angstrom": 2.579}, "Si": {"number": 0.196, "median_distance_angstrom": 2.526}, "Te": {"number": 0.98, "median_distance_angstrom": 2.756}}}, "spectrum": {"note": "Near and below the gap it includes the defect states that so fast a quench leaves.", "photon_energy_ev": [0.3, 0.8, 1.3, 1.8, 2.3, 2.8, 3.3, 3.8, 4.3], "epsilon_2": [0.0, 0.016, 0.327, 0.873, 2.108, 3.572, 4.476, 4.851, 5.182]}, "notes_on_the_results": {"remarks": ["Cell 4 gave no elastic constants. They came out unstable, which this method's noise can cause.", "Cell 4 gave no response to a field. Its ε∞ was very uneven or far too large, as a level in the gap can make it, and is left out.", "HSE06's highest filled and lowest empty levels at Γ, which may be a defect's, lie 1.35, 1.65, 1.79, 0.72 eV apart in the cells. It puts the six levels on each side of the gap 0.51 eV further apart, on average, than r²SCAN does.", "The cells' own indices are 2.521, 2.538, 2.389, 2.459, and those cells' mean density is 3.940 g/cm³."]}, "run_times": ["melt and quench on a learned NEP in LAMMPS, and an anneal on PET-MAD-S 1.6, 6 runs (100 atoms): 1,132 to 1,513 s each on 4 vCPUs (AMD EPYC).", "r²SCAN+rVV10 relaxation in VASP, 6 runs (100 atoms): 387 to 2,107 s each on 16 vCPUs (AMD EPYC, Intel Xeon).", "r²SCAN response to a field in VASP, 4 runs (100 atoms): 1,671 to 3,280 s each on 16 vCPUs (AMD EPYC).", "r²SCAN+rVV10 force constants in VASP, 4 runs (100 atoms): 580 to 866 s each on 16 vCPUs (AMD EPYC, Intel Xeon).", "r²SCAN+rVV10 elastic constants in VASP, 5 runs (100 atoms): 778 to 1,526 s each on 16 vCPUs (AMD EPYC, Intel Xeon).", "HSE06 levels in VASP, 4 runs (100 atoms): 168 to 296 s each on 16 vCPUs (AMD EPYC).", "r²SCAN optical spectrum in VASP, 4 runs (100 atoms): 617 to 935 s each on 16 vCPUs (AMD EPYC).", "r²SCAN+rVV10 elastic constants in VASP, with no result: 1,474 s on 16 vCPUs (AMD EPYC)."]}